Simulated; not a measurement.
{"formula": "Gd2Ni3Si5", "space_group": "Ibam", "property": "magnetic moments under pressure", "method": {"name": "r²SCAN, from cells of slightly less and more volume with the shape and atoms relaxed, at 0 K", "program": "dft", "known_error": "In our tests of r²SCAN on three strongly magnetic metals, the net moment's fall with pressure was within 12% of the measured one in two of them, but three times too small in YFe₂, and in 29 crystals whose d ln m/d ln V was 1 or more, another meta-GGA found no magnetic order in half, and typically differed by a factor of two in the rest."}, "notes": ["The remaining notes are on the crystal's structure and ground state.", "r²SCAN can choose the wrong magnetic order in a metal."], "caution": "The crystal's structure or ground state is in some doubt; see the notes after the results.", "structure": {"cell": {"a": 9.556, "b": 11.134, "c": 5.658}, "sites": [["Gd", "8j", 0.2373, 0.3693, 0], ["Ni", "4a", 0, 0, 0.25], ["Ni", "8j", 0.1126, 0.6332, 0], ["Si", "4b", 0.5, 0, 0.25], ["Si", "8g", 0, 0.236, 0.25], ["Si", "8j", 0.1496, 0.1081, 0]], "relaxed_in": "r²SCAN", "starting_structure": "a calculated one from the Open Quantum Materials Database"}, "values": {"log_moment_slope_with_log_volume": 0.01, "hydrostatic_bulk_modulus_GPa": 140}, "ground_state": {"method": "r²SCAN", "program": "dft", "energy_above_hull_meV_per_atom": 0, "magnetic_order": "antiferromagnetic", "kind_of_order_is_decided_in_this_method": false}, "notes_on_the_results": {"notes": ["With 2% less and more volume (steps of 0.02 in ln V), and the shape and atoms relaxed, in the same magnetic order, the pressure changes by +2.92 and −2.67 GPa, which is a bulk modulus of 140 GPa. Each 1% of volume changes a by 0.30%, b by 0.33% and c by 0.37%.", "The integral of the spin density's size, which is 1.47 μB per atom, changes by −0.02% when squeezed and by +0.02% when stretched, so d ln m/d ln V is 0.01.", "The remaining notes are on the crystal's structure and ground state.", "The magnetic order is undecided, since the lowest states are too close to rank with confidence."]}, "run_times": {"this_property": ["r²SCAN relaxation in a fixed cell, 6 runs (40 atoms, 168 k-points, spin-polarised): from 2.1 min (2 steps) to 4.3 min (3 steps) on 16 vCPUs (AMD EPYC), summing to 17 min."]}}